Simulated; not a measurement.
{"material": "TiZn₃ on AlN(000-1)", "family": "contacts to nitride semiconductors", "design": {"semiconductor": "AlN", "face": "(000-1)", "contact": "TiZn3"}, "name": "TiZn₃ on AlN(000-1)", "semiconductor": "AlN", "semiconductor_face": "(000-1)", "contact": "TiZn3", "contact_structure": "relaxed from COD 1527931", "contact_space_group": "Pm-3m", "spin": "none, so any magnetic order is left out", "terminating_element": null, "segregated_element": null, "method": "Periodic cells of alternating semiconductor and contact, each with two interfaces and its own orientation of the contact, which takes the strain. The learned potential PET-MAD chose each cell's endings and arrangement. Our DFT code then relaxed all but the semiconductor's middle in r²SCAN (PAW, 480 eV). A barrier joins r²SCAN's Fermi level to the bulk's HSE06 band edges through the electrostatic potential in that middle, with spin–orbit coupling in the valence edge. It is the named face's, and the interface energy is the mean of that face's and the opposite one's. The interface energy is against the bulk semiconductor and the strained contact, whose strain energy is the learned potential's, at the chemical potentials given, which are in the middle of any range that is left free, and against the pure element for any added atoms. That with no reservoir has each cell at the potentials that favour it least, of those that the two crystals allow. A relaxation has settled once its forces are under 0.12 eV/Å and the next step promises under 0.03 eV, or once they are under 0.35 eV/Å and two steps have gained under 0.03 eV.", "check_against_measurements": {"summary": "This method failed its comparison with measurements on such contacts. Against published electron barriers of 13 contacts on GaN and AlN, it was 1.16 eV off (root mean square), though studies of n-type and p-type layers differ by more than that among themselves. Within one study, the difference between two contacts was 1.00 eV off, which is worse than the 0.42 eV of predicting none. AlGaN₂, BN, most compounds and interface energies are unchecked. That comparison came before the search was made to favour stoichiometric faces, and a rerun of most of its cases was still worse than predicting none. The calculated gaps of GaN and AlN are 3.15 and 5.61 eV, against a measured 3.43 (Liu et al., MRS Proceedings) and 6.02 (Physical Review B 82, 075208, 2010). So these values are this method's, and aren't known to be a real contact's.", "properties": {}}, "notes": ["on this polar face the barrier is rough, as the potential's slope in the semiconductor's middle is followed in a straight line to the face", "every interface is clean and at 0 K; the search lets the outer 3 to 4 Å of each crystal mix, which for a reactive metal can take up most or all of the contact, as that may be only 11 Å thick", "the search is short and can miss the lowest arrangement, and the barriers have no image lowering or band bending", "the k-mesh is shifted to leave out the zone's centre, so states at a band's very edge aren't sampled; a negative barrier means that the Fermi level lies in the band, and its size is rough", "VASP supplied the band edges' small steps from the k-mesh to the true extrema, and the spin–orbit shift", "in choosing the cells, any more or less N than a stoichiometric face has was priced at whichever end of the semiconductor's range of chemical potentials favours it least", "the search could add or remove outer atoms, so the element that meets the contact needn't be the one that usually ends this face"], "electron_barrier_eV": 2.26, "hole_barrier_eV": 3.35, "hse06_band_gap_eV": 5.61, "interface_energy_J_per_m2": 1.74, "interface_energy_with_no_reservoir_J_per_m2": 1.91, "values_are": "means over the cells", "cells_without_a_result": 0, "barrier_standard_error_eV": 0.98, "barrier_standard_error_is": "from these cells' scatter", "chemical_potentials_against_the_elements_eV": {"Al": -1.63, "N": -1.63, "Ti": -0.45, "Zn": -0.15}, "cells": [{"contact_face": "(111)", "contact_strains_percent": [-1.9, -1.9], "area_angstrom2": 25.1, "formula": "Al27N27Ti5Zn18", "electron_barrier_eV": 3.24, "hole_barrier_eV": 2.36, "interface_energy_J_per_m2": 1.66, "rough_electron_barrier_at_the_opposite_face_eV": 2.65, "k_mesh": [6, 6, 1], "largest_force_eV_per_angstrom": 0.03, "relaxation_settled": true, "thickest_mixed_layer_angstrom": 0.0, "contact_atoms": 23, "contact_atoms_over_3.6_angstrom_from_the_semiconductors": 16, "structure_from_the_learned_potential": {"lattice_angstrom": [[4.659, 2.69, 0.0], [-4.659, 2.69, 0.0], [1.539, 0.909, 36.071]], "species": ["Ti", "Zn", "Zn", "Zn", "Zn", "Zn", "Zn", "Ti", "Al", "Al", "Al", "N", "N", "N", "Al", "Al", "Al", "N", "N", "N", "Al", "Al", "Al", "N", "N", "N", "Al", "Al", "Al", "N", "N", "N", "Al", "Al", "Al", "N", "N", "N", "Al", "Al", "Al", "N", "N", "N", "Al", "Al", "Al", "N", "N", "N", "Al", "Al", "Al", "N", "N", "N", "Al", "Al", "Al", "N", "N", "N", "Zn", "Zn", "Zn", "Zn", "Zn", "Zn", "Ti", "Zn", "Ti", "Zn", "Zn", "Zn", "Ti", "Zn", "Zn"], "cartesian_positions_angstrom": [[3.12, 3.577, -14.984], [0.781, 2.227, -14.922], [-1.535, 3.588, -14.922], [-3.858, 2.228, -14.92], [-2.296, 2.236, -12.704], [2.331, 2.25, -12.699], [0.008, 0.869, -12.702], [0.014, 3.58, -12.629], [-1.579, 2.687, -10.258], [1.571, 2.668, -10.256], [0.011, 0.024, -10.256], [0.001, 3.586, -9.735], [-1.553, 0.897, -9.646], [1.554, 0.896, -9.621], [-0.0, 3.587, -7.76], [-1.553, 0.897, -7.737], [1.553, 0.897, -7.728], [1.546, 2.696, -7.179], [-1.543, 2.692, -7.178], [-0.002, 5.37, -7.179], [-1.548, 2.691, -5.263], [-0.0, -0.004, -5.263], [1.551, 2.693, -5.263], [1.553, 0.896, -4.694], [-1.553, 0.896, -4.691], [0.0, 3.586, -4.684], [1.553, 0.897, -2.781], [-1.553, 0.897, -2.781], [0.0, 3.586, -2.781], [-1.553, 2.69, -2.193], [0.0, 0.0, -2.193], [1.553, 2.69, -2.193], [-1.553, 2.69, -0.294], [0.0, 0.0, -0.294], [1.553, 2.69, -0.294], [1.553, 0.897, 0.294], [-1.553, 0.897, 0.294], [0.0, 3.586, 0.294], [1.553, 0.897, 2.193], [-1.553, 0.897, 2.193], [0.0, 3.586, 2.193], [-1.553, 2.69, 2.781], [0.0, 0.0, 2.781], [1.553, 2.69, 2.781], [-1.552, 2.69, 4.679], [0.001, -0.0, 4.679], [1.554, 2.69, 4.679], [1.553, 0.897, 5.275], [-1.552, 0.896, 5.275], [0.0, 3.585, 5.275], [-1.552, 0.897, 7.17], [0.0, 3.586, 7.17], [1.553, 0.897, 7.17], [0.001, 5.379, 7.77], [-1.553, 2.69, 7.77], [1.554, 2.69, 7.77], [1.559, 2.693, 9.661], [0.002, 5.374, 9.661], [-1.556, 2.691, 9.661], [-3.102, 3.586, 10.244], [-0.001, 3.588, 10.244], [3.105, 3.583, 10.244], [-0.009, 3.317, 12.178], [-1.315, 1.022, 12.177], [1.324, 1.038, 12.178], [-0.001, 4.513, 14.348], [2.299, 3.129, 14.348], [-2.309, 3.125, 14.353], [-0.003, 1.794, 14.365], [1.559, 1.8, 16.617], [-3.107, 1.795, 16.602], [-0.783, 3.141, 16.619], [-0.775, 0.446, 16.619], [-1.558, 1.798, 18.865], [3.107, 1.795, 18.889], [0.779, 0.443, 18.868], [0.783, 3.148, 18.868]]}, "structure_relaxed_in_r2scan": {"lattice_angstrom": [[4.659, 2.69, 0.0], [-4.659, 2.69, 0.0], [1.576, 0.922, 36.061]], "species": ["Ti", "Zn", "Zn", "Zn", "Zn", "Zn", "Zn", "Ti", "Al", "Al", "Al", "N", "N", "N", "Al", "Al", "Al", "N", "N", "N", "Al", "Al", "Al", "N", "N", "N", "Al", "Al", "Al", "N", "N", "N", "Al", "Al", "Al", "N", "N", "N", "Al", "Al", "Al", "N", "N", "N", "Al", "Al", "Al", "N", "N", "N", "Al", "Al", "Al", "N", "N", "N", "Al", "Al", "Al", "N", "N", "N", "Zn", "Zn", "Zn", "Zn", "Zn", "Zn", "Ti", "Zn", "Ti", "Zn", "Zn", "Zn", "Ti", "Zn", "Zn"], "cartesian_positions_angstrom": [[3.102, 3.565, -15.007], [0.768, 2.214, -14.91], [-1.554, 3.573, -14.919], [-3.876, 2.227, -14.913], [-2.309, 2.232, -12.701], [2.31, 2.256, -12.703], [-0.003, 0.868, -12.706], [-0.001, 3.585, -12.618], [-1.583, 2.68, -10.27], [1.579, 2.67, -10.27], [0.011, 0.033, -10.272], [0.001, 3.587, -9.741], [-1.55, 0.897, -9.637], [1.555, 0.898, -9.618], [0.001, 3.587, -7.784], [-1.551, 0.897, -7.749], [1.554, 0.897, -7.74], [1.546, 2.697, -7.172], [-1.542, 2.694, -7.172], [-0.0, 5.37, -7.172], [-1.548, 2.692, -5.269], [-0.0, -0.005, -5.268], [1.55, 2.693, -5.269], [1.554, 0.897, -4.688], [-1.552, 0.897, -4.686], [0.001, 3.587, -4.677], [1.553, 0.897, -2.781], [-1.553, 0.897, -2.781], [0.0, 3.586, -2.781], [-1.553, 2.69, -2.193], [0.0, 0.0, -2.193], [1.553, 2.69, -2.193], [-1.553, 2.69, -0.294], [0.0, 0.0, -0.294], [1.553, 2.69, -0.294], [1.553, 0.897, 0.294], [-1.553, 0.897, 0.294], [0.0, 3.586, 0.294], [1.553, 0.897, 2.193], [-1.553, 0.897, 2.193], [0.0, 3.586, 2.193], [-1.553, 2.69, 2.781], [0.0, 0.0, 2.781], [1.553, 2.69, 2.781], [-1.553, 2.69, 4.683], [-0.001, 0.0, 4.683], [1.552, 2.689, 4.683], [1.552, 0.896, 5.269], [-1.554, 0.896, 5.269], [-0.001, 3.586, 5.269], [-1.553, 0.896, 7.172], [-0.002, 3.585, 7.172], [1.551, 0.897, 7.172], [-0.0, 5.378, 7.756], [-1.556, 2.69, 7.756], [1.552, 2.691, 7.756], [1.556, 2.693, 9.662], [-0.001, 5.373, 9.661], [-1.561, 2.692, 9.661], [-3.106, 3.587, 10.228], [-0.004, 3.586, 10.228], [3.104, 3.584, 10.227], [-0.034, 3.315, 12.164], [-1.302, 1.012, 12.161], [1.328, 1.061, 12.163], [-0.006, 4.527, 14.307], [2.293, 3.121, 14.304], [-2.297, 3.119, 14.309], [-0.006, 1.799, 14.375], [1.569, 1.802, 16.601], [-3.096, 1.793, 16.558], [-0.78, 3.142, 16.61], [-0.763, 0.44, 16.613], [-1.57, 1.804, 18.858], [3.113, 1.794, 18.876], [0.79, 0.43, 18.854], [0.801, 3.147, 18.848]]}}, {"contact_face": "(100)", "contact_strains_percent": [-1.9, -5.6], "area_angstrom2": 41.8, "formula": "Al45N45Ti12Zn29", "electron_barrier_eV": 1.28, "hole_barrier_eV": 4.33, "interface_energy_J_per_m2": 1.81, "rough_electron_barrier_at_the_opposite_face_eV": 2.57, "k_mesh": [6, 4, 1], "largest_force_eV_per_angstrom": 0.036, "relaxation_settled": true, "thickest_mixed_layer_angstrom": 0.0, "contact_atoms": 41, "contact_atoms_over_3.6_angstrom_from_the_semiconductors": 30, "structure_from_the_learned_potential": {"lattice_angstrom": [[4.659, 2.69, 0.0], [-6.212, 5.38, 0.0], [3.137, -1.805, 36.827]], "species": ["Zn", "Zn", "Zn", "Zn", "Zn", "Zn", "Zn", "Zn", "Zn", "Ti", "Ti", "Zn", "Al", "Al", "Al", "Al", "Al", "N", "N", "N", "N", "N", "Al", "Al", "Al", "Al", "Al", "N", "N", "N", "N", "N", "Al", "Al", "Al", "Al", "Al", "N", "N", "N", "N", "N", "Al", "Al", "Al", "Al", "Al", "N", "N", "N", "N", "N", "Al", "Al", "Al", "Al", "Al", "N", "N", "N", "N", "N", "Al", "Al", "Al", "Al", "Al", "N", "N", "N", "N", "N", "Al", "Al", "Al", "Al", "Al", "N", "N", "N", "N", "N", "Al", "Al", "Al", "Al", "Al", "N", "N", "N", "N", "N", "Al", "Al", "Al", "Al", "Al", "N", "N", "N", "N", "N", "Ti", "Ti", "Ti", "Ti", "Zn", "Zn", "Zn", "Zn", "Zn", "Zn", "Zn", "Ti", "Ti", "Ti", "Zn", "Zn", "Zn", "Zn", "Zn", "Zn", "Zn", "Zn", "Zn", "Ti", "Ti", "Ti", "Zn", "Zn", "Zn"], "cartesian_positions_angstrom": [[1.116, 4.453, -14.778], [-0.241, 6.802, -14.778], [-1.298, 3.134, -14.729], [-2.588, 5.37, -14.729], [0.03, 0.958, -14.683], [2.404, 2.229, -14.682], [0.322, 5.562, -12.708], [0.302, 2.957, -12.625], [-1.944, 6.846, -12.627], [2.894, 3.85, -12.601], [-4.532, 5.952, -12.604], [-2.147, 4.136, -12.505], [1.51, 2.687, -10.323], [-1.573, 8.032, -10.326], [-1.554, 2.754, -10.239], [-3.048, 5.343, -10.238], [0.014, 5.386, -10.157], [-4.651, 6.252, -9.778], [3.09, 3.601, -9.778], [0.006, 3.586, -9.61], [-1.548, 6.28, -9.612], [-3.101, 3.588, -9.572], [-4.656, 6.27, -7.784], [3.102, 3.592, -7.784], [0.003, 3.583, -7.713], [-1.554, 6.28, -7.714], [-3.105, 3.586, -7.688], [1.57, 2.677, -7.207], [-0.002, 0.019, -7.207], [-3.117, 5.39, -7.169], [-1.549, 2.674, -7.168], [-0.005, 5.376, -7.15], [-3.111, 5.386, -5.256], [-1.549, 2.68, -5.256], [-0.001, 5.378, -5.246], [0.0, 0.009, -5.273], [1.561, 2.684, -5.273], [1.549, 0.898, -4.688], [-3.102, 3.588, -4.689], [-1.555, 6.283, -4.692], [3.105, 3.58, -4.688], [0.005, 3.58, -4.692], [1.553, 0.897, -2.781], [-3.106, 3.586, -2.781], [-1.553, 6.276, -2.781], [3.106, 3.586, -2.781], [0.0, 3.586, -2.781], [-3.106, 5.38, -2.193], [-1.553, 2.69, -2.193], [0.0, 5.38, -2.193], [0.0, 0.0, -2.193], [1.553, 2.69, -2.193], [-3.106, 5.38, -0.294], [-1.553, 2.69, -0.294], [0.0, 5.38, -0.294], [0.0, 0.0, -0.294], [1.553, 2.69, -0.294], [1.553, 0.897, 0.294], [-3.106, 3.586, 0.294], [-1.553, 6.276, 0.294], [3.106, 3.586, 0.294], [0.0, 3.586, 0.294], [1.553, 0.897, 2.193], [-3.106, 3.586, 2.193], [-1.553, 6.276, 2.193], [3.106, 3.586, 2.193], [0.0, 3.586, 2.193], [-3.106, 5.38, 2.781], [-1.553, 2.69, 2.781], [0.0, 5.38, 2.781], [0.0, 0.0, 2.781], [1.553, 2.69, 2.781], [-3.105, 5.38, 4.663], [-1.553, 2.691, 4.669], [0.002, 5.377, 4.664], [0.002, -0.0, 4.664], [1.552, 2.692, 4.662], [1.556, 0.901, 5.286], [-3.11, 3.588, 5.293], [-1.55, 6.272, 5.284], [3.105, 3.582, 5.284], [0.0, 3.586, 5.3], [3.101, 3.581, 7.153], [-1.543, 6.269, 7.153], [1.563, 0.911, 7.156], [-3.116, 3.587, 7.167], [-0.008, 3.586, 7.18], [-6.196, 5.376, 7.762], [-1.571, 2.675, 7.778], [-3.1, 5.393, 7.796], [1.553, 2.696, 7.819], [-0.004, 5.38, 7.824], [-6.172, 5.374, 9.597], [-1.608, 2.65, 9.632], [-3.087, 5.396, 9.65], [1.544, 2.754, 9.689], [0.02, 5.365, 9.7], [-3.095, 3.631, 10.316], [-0.081, 3.54, 10.321], [3.17, 3.539, 10.331], [1.562, 0.93, 10.379], [-1.537, 6.298, 10.404], [-2.996, 7.178, 11.845], [-0.077, 1.735, 11.832], [-1.438, 4.385, 11.949], [-4.776, 4.737, 11.969], [1.275, 5.184, 12.332], [0.52, 3.519, 13.988], [1.791, 1.323, 14.034], [-1.656, 2.285, 14.016], [4.236, 2.731, 14.07], [-3.057, 4.594, 14.066], [-0.794, 5.881, 14.076], [-4.854, 4.916, 16.126], [-1.235, 4.051, 16.076], [2.386, 3.139, 16.042], [-2.542, 6.288, 16.085], [1.109, 5.366, 15.909], [0.068, 1.786, 16.073], [-3.041, 4.476, 18.085], [0.591, 3.599, 18.069], [4.193, 2.693, 18.086], [1.884, 1.354, 18.09], [-0.712, 5.821, 18.087], [-1.758, 2.243, 18.065], [-4.848, 4.917, 20.079], [-1.235, 4.044, 20.082], [2.39, 3.142, 20.09], [-2.534, 6.276, 20.129], [1.096, 5.374, 20.122], [0.062, 1.792, 20.093]]}, "structure_relaxed_in_r2scan": {"lattice_angstrom": [[4.659, 2.69, 0.0], [-6.212, 5.38, 0.0], [3.118, -1.879, 36.886]], "species": ["Zn", "Zn", "Zn", "Zn", "Zn", "Zn", "Zn", "Zn", "Zn", "Ti", "Ti", "Zn", "Al", "Al", "Al", "Al", "Al", "N", "N", "N", "N", "N", "Al", "Al", "Al", "Al", "Al", "N", "N", "N", "N", "N", "Al", "Al", "Al", "Al", "Al", "N", "N", "N", "N", "N", "Al", "Al", "Al", "Al", "Al", "N", "N", "N", "N", "N", "Al", "Al", "Al", "Al", "Al", "N", "N", "N", "N", "N", "Al", "Al", "Al", "Al", "Al", "N", "N", "N", "N", "N", "Al", "Al", "Al", "Al", "Al", "N", "N", "N", "N", "N", "Al", "Al", "Al", "Al", "Al", "N", "N", "N", "N", "N", "Al", "Al", "Al", "Al", "Al", "N", "N", "N", "N", "N", "Ti", "Ti", "Ti", "Ti", "Zn", "Zn", "Zn", "Zn", "Zn", "Zn", "Zn", "Ti", "Ti", "Ti", "Zn", "Zn", "Zn", "Zn", "Zn", "Zn", "Zn", "Zn", "Zn", "Ti", "Ti", "Ti", "Zn", "Zn", "Zn"], "cartesian_positions_angstrom": [[1.176, 4.504, -14.803], [-0.171, 6.819, -14.806], [-1.221, 3.152, -14.779], [-2.526, 5.402, -14.765], [0.078, 0.959, -14.743], [2.431, 2.262, -14.74], [0.386, 5.6, -12.689], [0.397, 2.958, -12.695], [-1.91, 6.895, -12.683], [2.982, 3.868, -12.622], [-4.488, 6.002, -12.633], [-2.073, 4.154, -12.54], [1.505, 2.68, -10.355], [-1.58, 8.031, -10.354], [-1.556, 2.758, -10.274], [-3.053, 5.342, -10.275], [0.012, 5.387, -10.2], [-4.657, 6.25, -9.762], [3.084, 3.601, -9.771], [0.003, 3.589, -9.618], [-1.551, 6.275, -9.618], [-3.106, 3.587, -9.577], [-4.66, 6.266, -7.817], [3.097, 3.591, -7.82], [-0.001, 3.582, -7.744], [-1.558, 6.277, -7.743], [-3.108, 3.585, -7.714], [1.564, 2.677, -7.198], [-0.007, 0.016, -7.198], [-3.12, 5.389, -7.158], [-1.552, 2.673, -7.16], [-0.008, 5.375, -7.141], [-3.114, 5.385, -5.267], [-1.552, 2.68, -5.268], [-0.005, 5.377, -5.257], [-0.003, 0.008, -5.288], [1.559, 2.683, -5.288], [1.546, 0.898, -4.676], [-3.105, 3.587, -4.676], [-1.557, 6.283, -4.678], [3.103, 3.58, -4.676], [0.004, 3.579, -4.678], [1.553, 0.897, -2.781], [-3.106, 3.586, -2.781], [-1.553, 6.276, -2.781], [3.106, 3.586, -2.781], [0.0, 3.586, -2.781], [-3.106, 5.38, -2.193], [-1.553, 2.69, -2.193], [0.0, 5.38, -2.193], [0.0, 0.0, -2.193], [1.553, 2.69, -2.193], [-3.106, 5.38, -0.294], [-1.553, 2.69, -0.294], [0.0, 5.38, -0.294], [0.0, 0.0, -0.294], [1.553, 2.69, -0.294], [1.553, 0.897, 0.294], [-3.106, 3.586, 0.294], [-1.553, 6.276, 0.294], [3.106, 3.586, 0.294], [0.0, 3.586, 0.294], [1.553, 0.897, 2.193], [-3.106, 3.586, 2.193], [-1.553, 6.276, 2.193], [3.106, 3.586, 2.193], [0.0, 3.586, 2.193], [-3.106, 5.38, 2.781], [-1.553, 2.69, 2.781], [0.0, 5.38, 2.781], [0.0, 0.0, 2.781], [1.553, 2.69, 2.781], [-3.11, 5.383, 4.674], [-1.558, 2.694, 4.684], [-0.001, 5.38, 4.676], [-0.002, 0.002, 4.677], [1.547, 2.696, 4.675], [1.552, 0.904, 5.27], [-3.114, 3.594, 5.278], [-1.555, 6.276, 5.268], [3.102, 3.586, 5.271], [-0.004, 3.59, 5.284], [3.095, 3.585, 7.166], [-1.549, 6.274, 7.158], [1.558, 0.916, 7.162], [-3.122, 3.598, 7.179], [-0.014, 3.59, 7.19], [-6.199, 5.38, 7.732], [-1.578, 2.683, 7.742], [-3.106, 5.404, 7.774], [1.544, 2.697, 7.785], [-0.011, 5.387, 7.787], [-6.188, 5.377, 9.596], [-1.615, 2.664, 9.631], [-3.094, 5.413, 9.667], [1.531, 2.752, 9.688], [0.014, 5.372, 9.696], [-3.107, 3.639, 10.249], [-0.091, 3.555, 10.238], [3.16, 3.557, 10.24], [1.547, 0.922, 10.322], [-1.541, 6.305, 10.344], [-3.077, 7.292, 11.842], [-0.025, 1.74, 11.802], [-1.43, 4.436, 11.914], [-4.8, 4.683, 11.905], [1.3, 5.182, 12.312], [0.595, 3.459, 13.919], [1.831, 1.255, 14.036], [-1.618, 2.241, 13.964], [4.294, 2.679, 14.044], [-3.027, 4.542, 14.036], [-0.733, 5.832, 14.078], [-4.82, 4.87, 16.129], [-1.173, 4.001, 16.038], [2.441, 3.092, 16.0], [-2.496, 6.229, 16.072], [1.164, 5.325, 15.914], [0.116, 1.747, 16.021], [-2.996, 4.433, 18.07], [0.643, 3.557, 18.048], [4.221, 2.649, 18.072], [1.921, 1.323, 18.072], [-0.674, 5.773, 18.077], [-1.714, 2.2, 18.045], [-4.81, 4.889, 20.051], [-1.182, 3.986, 20.069], [2.435, 3.104, 20.095], [-2.486, 6.232, 20.108], [1.137, 5.338, 20.107], [0.111, 1.751, 20.09]]}}], "notes_on_the_results": {"notes": ["the search could add or remove atoms at the chemical potentials given, as if from a reservoir, and the interface energy includes what that gained; had the two crystals been their only source, with pure elements left over, the same cells would give 1.91 J/m², or less if those elements reacted in turn"]}, "run_times": ["structure search with the learned potential PET-MAD, 2 runs (77 to 131 atoms): 425 to 720 s each on 16 vCPUs (AMD EPYC).", "r²SCAN relaxation in our DFT code, 2 runs (77 to 131 atoms): 187 to 221 s each on 16 vCPUs (Intel Xeon).", "r²SCAN single point in our DFT code (77 atoms): 323 s on 16 vCPUs (Intel Xeon).", "r²SCAN single point in our DFT code (131 atoms): 188 s on 16 vCPUs (AMD EPYC)."]}